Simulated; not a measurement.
{"formula": "TiAu4Al", "space_group": "Cmmm", "property": "relaxed structure and formation energy", "method": {"name": "r²SCAN", "program": "our DFT code", "known_error": "On alloys and other crystals with few anions or none in our tests, it missed measured formation enthalpies by 0.05 eV per atom and volumes by 1.5% on average. Its competing phases and elements may have used any of our builds. Put on one zero, their energies agreed within 0.13 meV per atom in nine of ten, but about one magnetic run in fifty ended in another state."}, "notes": ["A learned potential took the relaxation's first steps, and DFT finished it. No distortion of lower symmetry was looked for, except any that an order of spins or orbitals brings, so the crystal may be unstable against one.", "The values with spin–orbit coupling rest on a further run, with no atom moved. All the others leave it out. In our tests on six compounds, our DFT code and VASP differed by 0.01 eV per atom on average in the coupling's effect on the formation energy.", "The hull is built from a list of measured and predicted phases of these elements, in the same method. Most of those were relaxed by a learned potential and then loosely by DFT, which in a few left the potential's cell as it was.", "In our tests the cohesive energies of 22 transition metals missed by 0.4 eV per atom on average, and a compound carries its elements' errors in proportion.", "The states at the Fermi level are averaged over about 0.1 eV.", "A label such as Au1 counts that element's sites, in the structure's order.", "The formation energy is relative to ω-Ti (lower in r²SCAN than its usual form), fcc Au and fcc Al."], "caution": "Some of these results are doubtful; see the notes after them.", "structure": {"cell": {"a": 4.81, "b": 8.581, "c": 4.811}, "sites": [["Ti", "2a", 0, 0, 0], ["Au", "4i", 0, 0.3375, 0], ["Au", "4j", 0, 0.1611, 0.5], ["Al", "2c", 0.5, 0, 0.5]], "relaxed_in": "r²SCAN", "before_relaxation": {"source": "a guess, made by putting other elements into another crystal's structure, and relaxing or resizing it with learned potentials", "space_group": "Cmmm", "cell": {"a": 4.812, "b": 8.632, "c": 4.825}, "sites": [["Ti", "2a", 0, 0, 0], ["Au", "4i", 0, 0.3384, 0], ["Au", "4j", 0, 0.1603, 0.5], ["Al", "2c", 0.5, 0, 0.5]]}}, "values": {"formation_energy_eV_per_atom": -0.428, "energy_above_hull_meV_per_atom": 0, "cohesive_energy_eV_per_atom": 4.09, "band_gap_eV": 0.0, "states_at_fermi_level_per_eV_per_atom": 0.22, "unenhanced_sommerfeld_coefficient_mJ_per_K2_per_mol_of_atoms": 0.52, "density_g_per_cm3": 14.43, "volume_Å3_per_atom": 16.55, "magnetic_order": "none", "formation_energy_with_spin_orbit_eV_per_atom": -0.458, "band_gap_with_spin_orbit_eV": 0.0, "states_at_fermi_level_with_spin_orbit_per_eV_per_atom": 0.21, "dimensions_of_bonding": 3, "is_polar": false, "nearest_neighbours_Å": {"Au–Au": 2.76, "Au–Al": 2.77, "Ti–Au": 2.77}, "neighbours": {"Ti": "10 Au (4 at 2.77, 4 at 2.78 and 2 at 2.90 Å)", "Au1": "3 Ti (2 at 2.78 and 1 at 2.90 Å), 2 Al at 2.78 Å and 5 Au (1 at 2.79 and 4 at 2.84 Å)", "Au2": "5 Au (1 at 2.76, 2 at 2.84 and 2 at 2.85 Å), 3 Al (2 at 2.77 and 1 at 2.91 Å) and 2 Ti at 2.77 Å", "Al": "10 Au (4 at 2.77, 4 at 2.78 and 2 at 2.91 Å)"}, "shortest_distances_of_other_pairs_Å": {"Ti–Al": 3.4}, "lowest_mixture_of_other_formulas": [{"formula": "TiAu6Al2", "space_group": "Fmmm", "share_of_atoms": 0.75, "formation_energy_eV_per_atom": -0.385, "structure_is_by_analogy": true}, {"formula": "TiAu2", "space_group": "Cmcm", "share_of_atoms": 0.25, "formation_energy_eV_per_atom": -0.489, "structure_is_from": "our own calculations"}], "energy_above_that_mixture_meV_per_atom": -17}, "notes_on_the_results": {"notes": ["Learned potentials relaxed some other structures of this formula and put them higher, and DFT didn't calculate them, so one may still be lower. The nearest is in space group C2/m, and is estimated to lie about 20 meV per atom higher.", "The relaxed crystal is itself among the listed phases, one built by analogy with a form of TiTc₄Al.", "No lower state came from starting with parallel or opposed spins."]}, "run_times": {"relaxation_and_ground_state": ["The learned potential PET-MAD, first guess at the structure, which DFT may not use (6 atoms): 7 s on 4 vCPUs (Intel Xeon).", "Our DFT code, r²SCAN single point, 10 runs: from 7 s (6 atoms, 300 k-points, light settings) to 23 s (12 atoms, 160 k-points, spin-polarised, light settings) on 4 vCPUs (AMD EPYC), summing to 2.1 min.", "Our DFT code, r²SCAN single point, 2 runs (12 atoms, spin-polarised, light settings): 9 s (150 k-points) and 12 s (192 k-points) on 16 vCPUs (AMD EPYC).", "Our DFT code, r²SCAN relaxation (6 atoms, 448 k-points, 5 steps): 8 s on 16 vCPUs (AMD EPYC).", "Our DFT code, r²SCAN single point with band energies (6 atoms, 448 k-points, bands at 357 k-points): 7 s on 16 vCPUs (AMD EPYC).", "Our DFT code, r²SCAN single point with density of states (6 atoms, 216 k-points, 1,728-point k-mesh for the density of states): 11 s on 4 vCPUs (AMD EPYC).", "Our DFT code, r²SCAN+SOC single point with density of states (6 atoms, 216 k-points, 1,728-point k-mesh for the density of states): 15 s on 16 vCPUs (AMD EPYC).", "Together these used 23 vCPU-minutes."]}}